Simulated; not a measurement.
{"formula": "GaN", "space_group": "P6_3mc", "property": "point defect", "of": {"defect": "interstitial F"}, "method": {"name": "r²SCAN supercell at one k-point, searched from several starting structures in PBEsol, corrected for its size, and set against HSE06's band edges, with the energies of the states that are stable or nearly so from a larger supercell of 140 atoms", "program": "VASP 6.6.1, with our DFT code for the band edges and the permittivity, and pydefect 0.10.1 for the correction", "known_error": "This sort of defect wasn't checked systematically, but donors' levels deeper than 0.1 eV were 0.4 eV from measured ones on average, and anion vacancies' 0.6 eV; formation energies were 0.5 eV off for Schottky and Frenkel pairs, nearly all in halides, and a like calculation of neutral oxygen vacancies was 0.8 eV off; those tests had no larger supercell."}, "notes": ["Charges from +1 to −1 were calculated, in a supercell of 72 atoms whose images lie 9.5 Å apart. There, at one mean-value k-point, away from Γ, VASP relaxed eleven defect structures with PBEsol, and then, with r²SCAN, the best at each charge that the defect held. A relaxation stops, often at its first step in the second functional, once it is predicted to gain under 4 meV more in the first or 8 meV in the second, and that gain is counted. One that runs out of steps may have up to 50 meV left. The size correction (after Kumagai and Oba) uses a static permittivity of 9.6 to 10.6 by axis.", "F₂ and N₂ are taken as no richer than at 1000 K and 1 bar, and all else is at 0 K.", "The remaining notes are on the crystal's structure and ground state.", "The gap in r²SCAN is typically 20 to 30% too narrow, by our tests."], "caution": "Some of these results are doubtful; see the notes after them.", "values": {"host_band_gap_eV": 3.2, "stable_charges": [1, -1], "transition_levels": [{"charges": "+1/-1", "above_valence_band_eV": 0.57, "below_conduction_band_eV": 2.62}], "formation_energy_with_fermi_level_at_valence_band_top_eV": {"+1": 4.48, "-1": 5.63}, "formation_energy_with_fermi_level_in_mid_gap_eV": 4.03, "growth_for_these_energies": {"favours_the_defect": "most", "chemical_potentials_from_elements_at_0_K_eV": {"F": -3.78}, "in_equilibrium_with": ["N₂ gas at 1000 K and 1 bar", "solid GaF₃ from the Materials Project"]}}, "structure": {"cell": {"a": 3.183, "c": 5.183}, "sites": [["Ga", "2b", "1/3", "2/3", 0], ["N", "2b", "1/3", "2/3", 0.3768]], "relaxed_in": "r²SCAN", "starting_structure": "a calculated one from the Materials Project"}, "ground_state": {"method": "r²SCAN", "program": "our DFT code", "energy_above_hull_meV_per_atom": 0, "magnetic_order": "none"}, "notes_on_the_results": {"notes": ["Aligned by the mean electrostatic potential, HSE06's valence-band top lies 0.56 eV below r²SCAN's, and its conduction-band bottom 0.30 eV above r²SCAN's, whose gap is 2.34 eV with the supercell's settings. Unless it is said below, a deep level stays put while those edges move, so its depth changes by that edge's shift.", "With r²SCAN, VASP also relaxed the states that are stable or nearly so in a larger supercell, of 140 atoms whose images lie 12.2 Å apart, and corrected them likewise. That changed their energies by +0.05 eV at +1, +0.08 eV at 0 with the hole trapped and −0.05 eV at −1. The results include those changes, while the structures, the relaxation that follows a capture and any other state's energy are the first cell's. Counting from the valence-band top, the first cell alone gave (+1/−1) at 0.62 eV.", "The level (+1/−1) takes more than one electron at once (negative U), and there the charge 0 lies 0.11 eV higher with its hole self-trapped (and its self-interaction taken out).", "At a charge of −1, it has 3 Ga at 1.98 Å and 3 N at 2.29 Å. At a charge of +1, it has 1 N at 1.60 Å and 1 Ga at 1.88 Å.", "From its element at 0 K, whatever else that would form, it costs 3.78 eV less.", "The following capture's numbers are only for information, and aren't settled, since one of its two states is never stable. At a charge of 0 the defect can capture an electron from the conduction-band bottom, which frees 2.74 eV. The atoms then move, by 4.6 amu^½ Å in mass-weighted distance, and give 1.80 eV to phonons, so the emission peaks at 0.94 eV. Of that relaxation, 0.20 eV is the correction for the cell's size, mostly for the ions' polarisation beyond it. The motion and its forces are only those within the cell. By the forces that set off that motion, the phonons' mean energy is 35 meV, and so the Huang–Rhys factor is 52. That makes the band 0.59 eV wide at half its height in the cold, and 0.77 eV at 300 K. The two states' parabolas cross 0.12 eV up, which is the classical barrier to capture without light. Any error in HSE06's gap passes into these energies. This capture is at the level (0/−1), 0.46 eV above the valence-band top and 2.74 eV below the conduction-band bottom. That isn't among the levels above, since the state at a charge of 0 misses being stable by 0.11 eV where it comes nearest. In that state the hole traps itself. 59% of its orbital is on one N, with 9% on one F and 7% on another N nearby. The first N's 4 bonds to Ga, of 1.91 to 2.00 Å, change by between −0.03 and +0.77 Å. The N moves 0.44 Å relative to those neighbours.", "With the Fermi level at the valence-band top, the formation energy is 5.17 eV at a charge of 0. By these runs that charge is never stable.", "Only the nearest neighbours are listed, so longer bonds may be left out. HSE06 often makes so wide a gap too narrow, by a few tenths of an eV or, in the widest, by over 2 eV, so levels may lie further from one edge or both than is given, and one just inside the true gap may be missed. The edges' error also passes into the formation energies of charged states, and of those with a shallow or localised carrier."]}, "run_times": {"this_property": ["Our DFT code, r²SCAN single point (4 atoms, 245 k-points): 5 s on 4 vCPUs (AMD EPYC).", "Our DFT code, HSE06 single point (4 atoms, 245 k-points): 9 s on 16 vCPUs (AMD EPYC).", "Our DFT code, r²SCAN single point with band energies (4 atoms, 486 k-points, bands at 4 k-points): 3 s on 4 vCPUs (AMD EPYC).", "Our DFT code, r²SCAN DFPT Γ-point phonons, permittivity and Born charges with their ground state (4 atoms, 486 k-points, 486-point k-mesh for the density and further k-points of its own for the field's response): 17 s on 4 vCPUs (AMD EPYC).", "pydefect, finite-size charge corrections, 21 runs: 2 to 3 s each on 4 vCPUs, summing to 46 s.", "Its runs, timed or not, include those on the perfect crystal, and any on an element, but not those behind its hull of competing phases."]}}